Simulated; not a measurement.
{"formula": "LiFeHP2O7", "space_group": "P-1", "property": "Mössbauer parameters", "of": {"nucleus": "57Fe"}, "method": {"name": "r²SCAN", "program": "dft", "known_error": ""}, "notes": ["The parameters are for atoms at rest. Velocities are for the γ ray of 14.41 keV. They are calculated without the U, on the structure and in the magnetic order that r²SCAN+U gave. The splitting has the sign of eQVzz, for the excited level's tabulated quadrupole moment Q of +160 mb (Stone, IAEA, INDC(NDS)-0833, 2021).", "The isomer shift is against α-iron, at room temperature, from the density at the nucleus by a straight line that is fitted to the measured shifts of 37 sites. It puts iron(III) oxides about 0.1 mm/s too high, and high-spin iron(II) salts as much too low. A negative field opposes the moment. The field isn't given as a value for a crystal with a gap, or with O, S, F, Cl or Br, since in high-spin iron(III) salts the functional gives only about 55% of the measured one, and in high-spin iron(II) salts the orbital and dipolar parts, which are left out, can cancel most of it.", "The gradients are those of the magnetic state, whose order, uneven filling of the orbitals or slight distortion can give a site a gradient or an asymmetry that the structure's symmetry forbids.", "The remaining notes are on the crystal's structure and ground state.", "In our tests on oxides, the gap in r²SCAN with a U missed measured ones by 0.5 eV on average, and was about as often too wide as too narrow.", "r²SCAN+U can choose the wrong magnetic order, or give one to a crystal that really has none."], "caution": "The crystal's structure or ground state is in some doubt; see the notes after the results.", "values": {"sites": {"Fe": {"isomer_shift_mm_per_s": 1.17, "quadrupole_splitting_mm_per_s": 2.44, "Vzz_1e21_V_per_m2": 14.4, "asymmetry": 0.33, "Vzz_axis": "at 13° to its shortest bond (to O)", "contact_hyperfine_field_T": null, "spin_moment_in_atomic_sphere_μB": 3.39}}}, "structure": {"cell": {"a": 6.363, "b": 6.484, "c": 6.576, "alpha": 88.04, "beta": 69.92, "gamma": 81.69}, "sites": [["Li", "2i", 0.2181, 0.3921, 0.3519], ["Fe", "2i", 0.103, 0.1499, 0.7804], ["H", "2i", 0.3488, 0.6585, 0.9946], ["P", "2i", 0.2206, 0.6581, 0.7329], ["P", "2i", 0.3563, 0.893, 0.3225], ["O", "2i", 0.0492, 0.8315, 0.8642], ["O", "2i", 0.1171, 0.4843, 0.6714], ["O", "2i", 0.2251, 0.7755, 0.219], ["O", "2i", 0.2271, 0.0982, 0.4301], ["O", "2i", 0.3851, 0.7408, 0.5173], ["O", "2i", 0.3925, 0.5788, 0.8523], ["O", "2i", 0.4039, 0.1006, 0.8215]], "relaxed_in": "r²SCAN+U (U = 2.5 eV on Fe)", "starting_structure": "a calculated one from the Materials Project"}, "ground_state": {"method": "r²SCAN+U", "program": "dft", "energy_above_hull_meV_per_atom": 16, "magnetic_order": "antiferromagnetic"}, "notes_on_the_results": {"notes": ["At Fe the calculation gives a contact hyperfine field of −27.9 T.", "By Löwdin's projections, Fe's d orbitals hold 6.24 electrons, and dxy + dx²−y² − (dxz + dyz)/2 − dz² is +0.87, with z along the axis of Vzz. These counts move charge from anions to cations, so they compare only between sites with like neighbours, and to about 0.03 electron. A positive imbalance makes Vzz more positive, but uneven p orbitals, which aren't counted, often outweigh it.", "The remaining notes are on the crystal's structure and ground state.", "The electrons with a U may settle in several states, and this is the lowest that a search found in this cell."]}, "run_times": {"this_property": ["r²SCAN single point, 3 runs (48 atoms, spin-polarised): from 42 s (24 k-points) to 4.5 min (90 k-points) on 16 vCPUs (Intel Xeon), summing to 7.6 min.", "r²SCAN single point with electric field gradients (48 atoms, 90 k-points, spin-polarised): 1.7 min on 16 vCPUs (Intel Xeon).", "Together these used 2.5 vCPU-hours."]}}